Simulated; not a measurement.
{"formula": "Gd7Rh3", "space_group": "P6_3mc", "property": "Mössbauer parameters", "of": {"nucleus": "155Gd"}, "method": {"name": "r²SCAN", "program": "dft", "known_error": "In our tests its isomer shifts missed 17 measured ones by 0.02 mm/s on average, of a range of 0.7."}, "notes": ["The parameters are for atoms at rest. Velocities are for the γ ray of 86.5 keV. The coupling is eQVzz, for the ground level's tabulated quadrupole moment Q of +1270 mb (Stone, IAEA, INDC(NDS)-0833, 2021). A site's number counts its element's sites in the structure's order.", "The isomer shift is against a source in SmPd₃, from the density at the nucleus by a straight line that is fitted to the measured shifts of 17 sites. Thirteen of those sites are in closely related silicides, and none is in an oxide. In our tests on three metals, Vzz was 0.4 to 1.6 times the measured one.", "Spin–orbit coupling is left out, which can move the gradients at and beside Gd. In our tests it moved some heavy elements' by next to nothing, and Bi's in Bi₂Se₃ by over half.", "The gradients are those of the magnetic state, whose order, uneven filling of the orbitals or slight distortion can give a site a gradient or an asymmetry that the structure's symmetry forbids.", "The line was fitted to shifts from +0.02 to +0.7 mm/s, so one outside that range may be further off.", "The remaining notes are on the crystal's structure and ground state.", "r²SCAN can choose the wrong magnetic order in a metal."], "values": {"sites": {"Gd1": {"isomer_shift_mm_per_s": 0.02, "quadrupole_coupling_mm_per_s": -0.52, "Vzz_1e21_V_per_m2": -1.18, "asymmetry": 0, "Vzz_axis": "along c"}, "Gd2": {"isomer_shift_mm_per_s": 0.06, "quadrupole_coupling_mm_per_s": 4.82, "Vzz_1e21_V_per_m2": 10.9, "asymmetry": 0.43, "Vzz_axis": "at 81° to its shortest bond (to Rh)"}, "Gd3": {"isomer_shift_mm_per_s": 0.01, "quadrupole_coupling_mm_per_s": -3.02, "Vzz_1e21_V_per_m2": -6.86, "asymmetry": 0.77, "Vzz_axis": "at right angles to c"}}, "mean_isomer_shift_mm_per_s": 0.03}, "structure": {"cell": {"a": 9.865, "c": 6.255}, "sites": [["Gd", "2b", "1/3", "2/3", 0], ["Gd", "6c", 0.1284, 0.8716, 0.2152], ["Gd", "6c", 0.4614, 0.5386, 0.5249], ["Rh", "6c", 0.188, 0.812, 0.7683]], "relaxed_in": "r²SCAN", "starting_structure": "a calculated one from the Open Quantum Materials Database"}, "ground_state": {"method": "r²SCAN", "program": "dft", "energy_above_hull_meV_per_atom": 0, "magnetic_order": "ferromagnetic"}, "notes_on_the_results": {"notes": ["No hyperfine field is given, since in our tests at Eu and Gd its contact part was 3 to 8 times the whole measured field."]}, "run_times": {"this_property": ["r²SCAN single point with electric field gradients, 2 runs (20 atoms, spin-polarised): 3.2 min (200 k-points) and 5.1 min (490 k-points) on 16 vCPUs (AMD EPYC)."]}}